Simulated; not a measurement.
{"film": "amorphous Ga–Zn oxide (Ga:Zn = 1:1)", "defect": "one H in an oxygen vacancy", "method": "Plane-wave PAW DFT in VASP 6.6.1, with the potentials In_d, Ga_d_GW, Zn, O and H, at 450 eV, in a periodic amorphous cell of about 72 metal atoms, made self-consistent at the one k-point (¼, ¼, ¼). Each run begins with a rough one in PBEsol, which in a charged cell gives a BRMIX warning, as it starts from neutral atoms. Every run is a single point at a structure that r²SCAN relaxed in our DFT code, in a cell that a learned potential had quenched. A defect's structure is a minimum from a search about one site. It needn't be the lowest there, nor its charge the stable one. The cell has one defect for about 100 O, and a uniform background cancels any charge. Its O are matched to the perfect film's by the least movement, which also names any vacant site, and a distance from the defect is from the nearest of that site and its H. r²SCAN and LAK are meta-GGAs, and HSE06 is a screened hybrid. A hyperfine coupling, as ESR or ENDOR sees it, is between the cell's one unpaired electron and a nucleus, with the atoms at rest, scalar relativity and no spin–orbit coupling. It has an isotropic (Fermi contact) part and a dipolar one, and its principal values include both. The core's polarisation is included for O, and left out for the metals. The nuclear g-factors are 5.586 for ¹H, −0.758 for ¹⁷O, 1.231 for ¹¹⁵In, 1.344 for ⁶⁹Ga and 0.350 for ⁶⁷Zn, from PySCF's table. An atom's spin is that within its own sphere, so the atoms' spins add up to less than one, and H's small sphere holds only about 37% of a neutral H atom's. The spread is the share of the atoms over which the spin lies, by the participation ratio of their spins' sizes. The pattern's standard deviation is that in field of all the ESR lines together, resolved splittings included, from the couplings of all the cell's In, Ga and H, taken as those isotopes, over all directions, at a g of 2 and in a much greater field. It isn't one line's width, and where one nucleus gives most of it, ESR may see separate lines. In, Ga and Zn count as bonded to O within 2.65, 2.35 and 2.5 Å, and to H within 2.45, 2.2 and 2.25, and H to O within 1.3.", "film's_making": "The film is modelled by 8 cubic, periodic and stoichiometric cells of 162 atoms, with no surface and no hydrogen of their own. A learned potential cooled each from a melt, at 10 K/ps from 1,900 to 700 K, at no pressure. r²SCAN relaxed the cells to zero pressure, though a cube keeps a shear stress of about 1 GPa, and aged them: it put a vacancy (neutral, and +2) or a proton at each O, or a hydride beside each metal atom, relaxed, undid that and relaxed again, and kept any form that was over 0.04 eV lower with no O–O or metal–metal bond. A wider search can still find lower ones. A sputtered or ALD film isn't made so, and its structure may differ.", "known_errors": "Such a form is almost never the stable one, and many sites have none. Of about 2,100, 99% lay over the mean of the two neighbouring charges in HSE06, and a neutral H atom by 1.7 to 3.2 eV. In eight small radicals in r²SCAN, each element's largest principal values were on average within 3% of those of PySCF with all electrons. In another, whose spin lies in a p orbital of O, r²SCAN's isotropic part there was 50% too large, and HSE06's 4%. At a Zn with spin in its d shell, the core's term that is left out can exceed the isotropic coupling. In six defects' cells in r²SCAN, four k-points moved the largest isotropic coupling by at most 3%, though in three the gap closed, so a larger cell, which wasn't tried, might not hold the electron so. LAK's and HSE06's values are at r²SCAN's structure, and would differ at their own. No second code has repeated a film.", "lab_check": "Against the largest principal values at ten nuclei, of interstitial Zn in ZnSe, H in CaF₂, muonium in MgO and the radicals ZnH, GaO and InO, HSE06's median miss was 5%, with eight within 30%, which passes our bars of 15% and three quarters. r²SCAN's was 5%, and LAK's 6%. But the only Ga and In among them, in GaO and InO, were 46 and 68% too small in HSE06, 30 and 44% in r²SCAN, and 10 and 12% in LAK. We found no measured coupling of a vacancy, or in a film.", "series": "Hyperfine couplings: single H atoms in oxygen vacancies in amorphous Ga–Zn oxide (Ga:Zn = 1:1)", "cell": {"name": "cell 7, site 87, from a later search", "atoms_with_no_defect": "Ga36 Zn36 O90", "side_Å": 12.69, "film's_density_g/cm³": 5.17}, "charge": "0", "hydrogen_is": "H on metal", "metals_about_the_vacant_site_in_the_perfect_film": "GaZn2", "atoms_within_4_Å_of_the_defect_or_described_below,_by_their_numbers_in_this_cell,_xyz_in_Å": "the vacant site: -0.42 -0.44 -0.64; H 161: 0.00 0.00 0.00; Zn 44: -1.50 0.60 -0.12; Zn 51: 0.13 -1.43 0.90; Ga 22: -0.75 -0.62 -2.49; O 103: -0.25 -2.93 -0.35; O 127: 1.77 0.32 1.86; O 119: 1.01 -0.34 -3.03; O 98: 2.01 -1.95 0.48; O 121: -2.02 1.17 1.73; O 139: -1.26 2.61 -0.35; Ga 35: 2.88 -0.34 0.49; O 102: -3.35 0.05 -0.66; O 114: -1.19 -1.65 2.30; O 132: -0.56 -2.43 -3.10; O 100: -1.98 0.53 -3.33; Ga 4: -1.33 -3.46 -1.72; O 125: 3.12 0.80 -0.99; Zn 46: 1.27 2.16 2.33; Ga 17: 1.55 -3.27 -0.69; Zn 54: 0.54 3.32 -0.75; Ga 15: -1.63 0.02 3.09; Ga 13: 2.20 1.04 -2.63; O 145: 1.02 2.48 -2.45; Ga 33: -1.68 3.01 1.46; O 116: -3.08 -3.02 -1.52; Ga 11: -3.66 0.37 -2.51; Zn 63: -3.90 -2.02 -0.19; Ga 3: 1.32 -2.05 -3.80; O 126: 1.63 3.51 0.92; Ga 29: -1.84 1.30 -5.07", "electrons": "one more than O²⁻, OH⁻, H⁻ and H₂ need", "spin's_spread": {"r²SCAN": 0.033, "LAK": 0.031, "HSE06": 0.028}, "atom_with_the_most_spin_in_its_sphere": {"r²SCAN": "Ga 22", "LAK": "Ga 22", "HSE06": "Ga 22"}, "nuclei,_which_are_any_H_and_the_atoms_with_the_most_spin_or_contact_density": [{"nucleus": "¹H of atom 161", "neighbours_(and_how_many_O_each_metal_has)": "Zn at 1.62 Å (3 O), Zn at 1.70 Å (3 O); nearest O at 2.59 and 2.84 Å", "spin_in_s,_p_and_d": {"r²SCAN": "0.042 0.001 0.000", "LAK": "0.041 0.001 0.000", "HSE06": "0.040 0.001 0.000"}, "isotropic_coupling_MHz": {"r²SCAN": 168, "LAK": 163, "HSE06": 156}, "principal_values_MHz": {"r²SCAN": [165, 166, 174], "LAK": [160, 161, 170], "HSE06": [152, 153, 163]}}, {"nucleus": "⁶⁹Ga of atom 22", "neighbours": "O at 1.86, 1.88 and 1.92 Å; nearest metal Zn at 2.77 Å", "from_the_defect_Å": 1.89, "in_the_perfect_film": "O at 1.80, 1.83, 1.85 and 1.88 Å; nearest metal Ga at 2.82 Å", "moved_from_there_Å": 0.23, "spin_in_s,_p_and_d": {"r²SCAN": "0.156 0.112 0.004", "LAK": "0.167 0.117 0.002", "HSE06": "0.165 0.116 0.007"}, "isotropic_coupling_MHz": {"r²SCAN": 3102, "LAK": 3331, "HSE06": 3234}, "principal_values_MHz": {"r²SCAN": [3033, 3034, 3240], "LAK": [3254, 3255, 3484], "HSE06": [3160, 3162, 3381]}}, {"nucleus": "¹⁷O of atom 100", "neighbours_(and_how_many_O_each_metal_has)": "Ga at 1.87 Å (4 O), Ga at 1.88 Å (3 O), Ga at 1.91 Å (4 O)", "from_the_defect_Å": 3.26, "in_the_perfect_film": "Ga at 1.85 Å (4 O), Ga at 1.88 Å (4 O), Ga at 1.91 Å (4 O)", "moved_from_there_Å": 0.23, "spin_in_s,_p_and_d": {"r²SCAN": "0.013 0.058 0.000", "LAK": "0.013 0.063 0.000", "HSE06": "0.014 0.058 0.000"}, "isotropic_coupling_MHz": {"r²SCAN": -123, "LAK": -121, "HSE06": -125}, "principal_values_MHz": {"r²SCAN": [-111, -111, -147], "LAK": [-109, -110, -145], "HSE06": [-112, -114, -150]}}, {"nucleus": "¹⁷O of atom 132", "neighbours_(and_how_many_O_each_metal_has)": "Ga at 1.88 Å (4 O), Ga at 1.92 Å (3 O), Ga at 2.04 Å (5 O)", "from_the_defect_Å": 3.17, "in_the_perfect_film": "Ga at 1.83 Å (4 O), Ga at 1.88 Å (4 O), Ga at 2.11 Å (5 O)", "moved_from_there_Å": 0.11, "spin_in_s,_p_and_d": {"r²SCAN": "0.005 0.049 0.000", "LAK": "0.005 0.051 0.000", "HSE06": "0.005 0.050 0.000"}, "isotropic_coupling_MHz": {"r²SCAN": -44.3, "LAK": -44.6, "HSE06": -41.9}, "principal_values_MHz": {"r²SCAN": [-33.9, -34.3, -64.9], "LAK": [-34.6, -34.8, -64.5], "HSE06": [-31.1, -31.6, -63.1]}}, {"nucleus": "⁶⁷Zn of atom 44", "neighbours": "O at 2.00, 2.01 and 2.03 Å; H at 1.62 Å; nearest metal Ga at 2.77 Å", "from_the_defect_Å": 1.59, "in_the_perfect_film": "O at 1.85, 1.92, 1.99 and 2.03 Å; nearest metal Ga at 2.81 Å", "moved_from_there_Å": 0.28, "spin_in_s,_p_and_d": {"r²SCAN": "-0.004 0.013 0.030", "LAK": "-0.006 0.011 0.030", "HSE06": "-0.003 0.016 0.026"}, "isotropic_coupling_MHz": {"r²SCAN": -19.3, "LAK": -27.5, "HSE06": -14.3}, "principal_values_MHz": {"r²SCAN": [-9.4, -20.5, -28.2], "LAK": [-17.3, -29.1, -36.2], "HSE06": [-4.0, -15.9, -22.9]}}, {"nucleus": "⁶⁷Zn of atom 51", "neighbours": "O at 1.93, 1.99 and 2.00 Å; H at 1.70 Å; nearest metal Zn at 2.80 Å", "from_the_defect_Å": 1.7, "in_the_perfect_film": "O at 1.93, 1.96, 2.00 and 2.02 Å; nearest metal Ga at 2.83 Å", "moved_from_there_Å": 0.24, "spin_in_s,_p_and_d": {"r²SCAN": "0.010 0.013 0.006", "LAK": "0.011 0.013 0.005", "HSE06": "0.010 0.013 0.005"}, "isotropic_coupling_MHz": {"r²SCAN": 47.3, "LAK": 45.9, "HSE06": 45.8}, "principal_values_MHz": {"r²SCAN": [43.9, 44.5, 53.4], "LAK": [42.6, 43.2, 52.0], "HSE06": [42.7, 43.2, 51.6]}}, {"nucleus": "⁶⁹Ga of atom 29", "neighbours": "O at 1.82, 1.82, 1.86 and 1.91 Å; nearest metal Ga at 2.99 Å", "from_the_defect_Å": 4.97, "in_the_perfect_film": "O at 1.81, 1.81, 1.85 and 1.91 Å; nearest metal Ga at 2.96 Å", "moved_from_there_Å": 0.3, "spin_in_s,_p_and_d": {"r²SCAN": "0.006 0.007 0.002", "LAK": "0.005 0.007 0.002", "HSE06": "0.005 0.007 0.002"}, "isotropic_coupling_MHz": {"r²SCAN": 118, "LAK": 103, "HSE06": 100}, "principal_values_MHz": {"r²SCAN": [113, 114, 129], "LAK": [97, 98, 113], "HSE06": [94, 95, 111]}}], "ESR_pattern's_standard_deviation_mT": {"whole": {"r²SCAN": 124.2, "LAK": 133.2, "HSE06": 129.4}, "without_the_nucleus_that_adds_most": {"r²SCAN": 6.9, "LAK": 6.0, "HSE06": 5.8}}, "run_times": ["r²SCAN single point with spin, and hyperfine couplings, in VASP (162 atoms): 1,334 s on 16 vCPUs (AMD EPYC).", "LAK single point with spin, and hyperfine couplings, in VASP (162 atoms): 1,660 s on 16 vCPUs (AMD EPYC).", "HSE06 single point with spin, and hyperfine couplings, in VASP (162 atoms): 4,551 s on 32 vCPUs (AMD EPYC)."]}